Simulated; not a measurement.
{"formula": "BaRhAsF", "space_group": "P4/nmm", "property": "electric field gradients and quadrupole couplings", "method": {"name": "r²SCAN", "program": "dft", "known_error": "In our tests on 74 crystals, none a known magnet or with a U, 83 quadrupole couplings lay typically 10% from the measured ones, but small ones can be far off, and in four salts with nearly degenerate d orbitals Fe's Mössbauer splittings were mostly 1.6 to 3 times too large."}, "notes": ["The gradients are for atoms at rest. Vzz is the tensor's principal value of largest size. A coupling is the size of eQVzz/h, for the isotope's tabulated quadrupole moment Q (Stone, IAEA, INDC(NDS)-0833, 2021).", "The gradients are those of the magnetic state, whose order, uneven filling of the orbitals or slight distortion can give a site a gradient or an asymmetry that the structure's symmetry forbids. Where it makes a site's atoms differ, the largest is given. An NQR line leaves out the hyperfine field of that order, which would split it."], "caution": "Some of these results are doubtful; see the notes after them.", "values": {"sites": {"Ba": {"Vzz_1e21_V_per_m2": -5.55, "asymmetry": 0.0, "isotope": "137Ba", "quadrupole_coupling_size_MHz": 31.7, "highest_NQR_line_MHz": 15.8}, "Rh": {"Vzz_1e21_V_per_m2": 0.2, "asymmetry": 0.0}, "As": {"Vzz_1e21_V_per_m2": -3.53, "asymmetry": 0.0, "Vzz_axis": "along c", "isotope": "75As", "quadrupole_coupling_size_MHz": 26.5, "highest_NQR_line_MHz": 13.3}, "F": {"Vzz_1e21_V_per_m2": 1.34, "asymmetry": 0.0}}}, "structure": {"origin_choice": 2, "cell": {"a": 4.215, "c": 9.304}, "sites": [["Ba", "2c", 0.25, 0.25, 0.3313], ["Rh", "2a", 0.75, 0.25, 0], ["As", "2c", 0.25, 0.25, 0.8644], ["F", "2b", 0.75, 0.25, 0.5]], "relaxed_in": "r²SCAN", "starting_structure": "a calculated one from the Alexandria database"}, "ground_state": {"method": "r²SCAN", "program": "dft", "energy_above_hull_meV_per_atom": 0, "magnetic_order": "ferromagnetic", "kind_of_order_is_decided_in_this_method": false}, "notes_on_the_results": {"notes": ["By Löwdin's projections, As's p orbital along the axis of Vzz holds 1.24 electrons, and the two across it 1.19 each on average. These counts move charge from anions to cations, so they compare only between sites with like neighbours, and to about 0.03 electron. In our tests an imbalance of under 0.2 electron followed the gradient poorly.", "At Ba, Rh and F, a coarser mesh of k-points may change the gradient by up to a quarter, or by 0.04 × 10²¹ V/m² where it is small.", "The remaining notes are on the crystal's structure and ground state.", "The magnetic order is undecided, since the lowest states are too close to rank with confidence. DFT often gives a metal weak moments that the real one lacks, so this one's may not be real.", "The ground state leaves out spin–orbit coupling, which is strong on Rh, and can change or remove the moments, and with them the order and any gap."]}, "run_times": {"this_property": ["r²SCAN single point with electric field gradients, 2 runs (8 atoms, spin-polarised): 29 s (1,152 k-points) and 40 s (2,352 k-points) on 16 vCPUs (AMD EPYC).", "r²SCAN single point (8 atoms, 576 k-points, spin-polarised): 64 s on 4 vCPUs (AMD EPYC).", "Together these used 23 vCPU-minutes."]}}